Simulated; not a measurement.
{"formula": "CsIn2Br3", "space_group": "Pmc2_1", "property": "spin–orbit splittings at the band edges", "method": {"name": "r²SCAN with spin–orbit coupling", "program": "dft", "known_error": "In our tests on 11 semiconductors with no atom heavier than tellurium, r²SCAN's split-off energies were typically 5% under the measured ones (in Carrier and Wei, arXiv:cond-mat/0403409), while its gaps are usually too narrow, and its spin splittings have had only one test against measurement (Sakano et al., arXiv:1205.3005)."}, "notes": ["The bands, and so the gap, were made self-consistent with spin–orbit coupling, with no atom moved.", "Coordinates of k are in the reciprocal axes of the conventional cell.", "The remaining notes are on the crystal's structure and ground state.", "The gap of a halide in r²SCAN+rVV10 is typically 25 to 35% too narrow, by our tests."], "structure": {"cell": {"a": 4.408, "b": 11.27, "c": 8.726}, "sites": [["Cs", "2a", 0, 0.1142, 0], ["In", "2a", 0, 0.2809, 0.4684], ["In", "2b", 0.5, 0.4888, 0.3757], ["Br", "2a", 0, 0.4205, 0.1075], ["Br", "2b", 0.5, 0.1041, 0.3298], ["Br", "2b", 0.5, 0.2785, 0.7478]], "relaxed_in": "r²SCAN+rVV10", "starting_structure": "a calculated one from the Alexandria database"}, "values": {"r²SCAN_gap_without_the_coupling_eV": 1.65, "r²SCAN_gap_with_the_coupling_eV": 1.62, "valence_top_at": "Γ", "conduction_bottom_at": "zone-boundary point k = (0.5, 0.5, 0)", "valence_spin_splitting_meV": 0, "valence_spin_splitting_coefficient_α_eV_Å": 0.08, "conduction_spin_splitting_meV": 0, "conduction_spin_splitting_coefficient_α_eV_Å": "under 0.05"}, "ground_state": {"method": "r²SCAN+rVV10", "program": "dft", "energy_above_hull_meV_per_atom": 46, "magnetic_order": "none"}, "notes_on_the_results": {"notes": ["Without the coupling, neither edge is a threefold level that lies clear of the other bands, so no split-off energy is given.", "Spins at the valence edge: the band's two branches lie within 1 meV of each other. Near Γ they part by 2αk, with a linear coefficient α of 0.08 eV Å along [1 0 0], under 0.05 along [0 1 0], and next to nothing at right angles to both. The spins circle round the point at right angles to k, in Rashba's pattern. Their component along any one axis makes up at most 74% of their squared length, with each direction of k weighted by its splitting squared. Rashba's pattern makes up 94% of the spins' squared length, with the same weights.", "Spins at the conduction edge: the band's two branches lie within 1 meV of each other. Near the zone-boundary point k = (0.5, 0.5, 0) they have no splitting that is linear in k, or one with a coefficient under 0.05 eV Å. The fit gives about 0.044, which is too small to be resolved here."]}, "run_times": {"this_property": ["r²SCAN single point, 2 runs (12 atoms): 23 s (30 k-points) and 42 s (108 k-points) on 4 vCPUs (Intel Xeon).", "r²SCAN single point with band energies (12 atoms, 30 k-points, bands at 55 k-points): 15 s on 16 vCPUs (Intel Xeon).", "r²SCAN single point with band energies (12 atoms, 30 k-points, bands at 17 k-points): 33 s on 4 vCPUs (Intel Xeon).", "r²SCAN+SOC single point with band energies (12 atoms, 30 k-points, with a search for the band edges over many further k-points): 91 s on 16 vCPUs (Intel Xeon).", "Together these used 35 vCPU-minutes."]}}